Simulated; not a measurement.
{"formula": "SrCdAs2O7", "space_group": "P-1", "property": "relaxed structure and formation energy", "method": {"name": "r²SCAN", "program": "dft", "known_error": "On oxides and halides in our tests, it missed measured formation enthalpies by 0.07 eV per atom and volumes by 1% on average. Its competing phases and elements may have used any of our builds. Put on one zero, their energies agreed within 0.13 meV per atom in nine of ten, but about one magnetic run in fifty ended in another state."}, "notes": ["A learned potential took the relaxation's first steps, and DFT finished it. No distortion of lower symmetry was looked for, except any that an order of spins or orbitals brings, so the crystal may be unstable against one.", "The hull is built from a list of measured and predicted phases of these elements, in the same method. Most of those were relaxed by a learned potential and then loosely by DFT, which in a few left the potential's cell as it was.", "A label such as As1 counts that element's sites, in the structure's order.", "The formation energy is relative to fcc Sr (ferromagnetic in r²SCAN, unlike the real metal; the moments lower that metal by about 8 meV per Sr atom), hcp Cd, black As (not its usual form) and O₂ molecules.", "Our list of phases has no other structure of this formula, so none was compared.", "The gap in r²SCAN is typically 20 to 30% too narrow, by our tests."], "values": {"formation_energy_eV_per_atom": -1.871, "energy_above_hull_meV_per_atom": 0, "cohesive_energy_eV_per_atom": 4.46, "band_gap_eV": 3.4, "gap_is_direct": false, "least_direct_gap_eV": 3.52, "density_g_per_cm3": 5.09, "volume_Å3_per_atom": 13.69, "magnetic_order": "none", "dimensions_of_bonding": 3, "is_polar": false, "nearest_neighbours_Å": {"As–O": 1.66, "Cd–O": 2.25, "Sr–O": 2.52}, "neighbours": {"Sr": "9 O at 2.52 to 3.20 Å [3 more O at 3.78 to 3.82 Å]", "Cd": "6 O at 2.25 to 2.47 Å [CdO₆ octahedron, angles 76 to 109°]", "As1 and As2": "4 O at 1.66 to 1.77 Å [AsO₄ tetrahedron, angles 99 to 117°]", "O1": "1 As at 1.70 Å, 2 Cd at 2.32 and 2.47 Å and 1 Sr at 2.74 Å", "O2": "1 As at 1.68 Å, 1 Cd at 2.29 Å and 2 Sr at 2.52 and 2.87 Å", "O3, O6 and O7": "1 As at 1.66 to 1.67 Å, 1 Cd at 2.25 to 2.37 Å and 1 Sr at 2.56 to 2.69 Å", "O4": "1 As at 1.66 Å and 3 Sr (1 at 2.52, 1 at 2.84 and 1 at 3.20 Å)", "O5": "2 As at 1.77 Å (130° apart)"}, "shortest_distances_of_other_pairs_Å": {"Sr–As": 3.45, "Cd–Cd": 3.51, "Sr–Cd": 3.69}, "lowest_mixture_of_other_formulas": [{"formula": "Cd2As2O7", "space_group": "P-1", "share_of_atoms": 0.5, "formation_energy_eV_per_atom": -1.427, "structure_is_by_analogy": true}, {"formula": "Sr3(AsO4)2", "space_group": "R-3m", "share_of_atoms": 0.295, "formation_energy_eV_per_atom": -2.519, "structure_is_from": "the Materials Project"}, {"formula": "SrAs2O6", "space_group": "P6_3/mcm", "share_of_atoms": 0.204, "formation_energy_eV_per_atom": -1.934, "structure_is_from": "the Materials Project"}], "energy_above_that_mixture_meV_per_atom": -17}, "structure": {"cell": {"a": 5.798, "b": 7.157, "c": 7.49, "alpha": 100.93, "beta": 90.22, "gamma": 98.94}, "sites": [["Sr", "2i", 0.1847, 0.274, 0.4365], ["Cd", "2i", 0.1838, 0.1678, 0.9004], ["As", "2i", 0.2935, 0.6693, 0.8856], ["As", "2i", 0.3179, 0.7796, 0.3215], ["O", "2i", 0.0914, 0.8155, 0.8753], ["O", "2i", 0.1066, 0.9155, 0.3217], ["O", "2i", 0.2144, 0.4465, 0.7696], ["O", "2i", 0.2646, 0.6357, 0.4719], ["O", "2i", 0.2895, 0.6204, 0.1081], ["O", "2i", 0.4081, 0.1029, 0.6598], ["O", "2i", 0.4343, 0.2244, 0.1427]], "relaxed_in": "r²SCAN", "before_relaxation": {"source": "a calculated one from the Materials Project", "space_group": "P-1", "cell": {"a": 5.898, "b": 7.284, "c": 7.627, "alpha": 101.17, "beta": 90.36, "gamma": 98.72}, "sites": [["Sr", "2i", 0.1903, 0.2748, 0.4357], ["Cd", "2i", 0.1845, 0.1677, 0.8991], ["As", "2i", 0.2924, 0.6691, 0.8862], ["As", "2i", 0.3173, 0.7788, 0.3206], ["O", "2i", 0.0884, 0.8155, 0.8756], ["O", "2i", 0.1058, 0.917, 0.3234], ["O", "2i", 0.214, 0.4463, 0.7679], ["O", "2i", 0.2676, 0.6345, 0.4702], ["O", "2i", 0.287, 0.6185, 0.1075], ["O", "2i", 0.4084, 0.103, 0.6603], ["O", "2i", 0.4345, 0.2252, 0.1412]]}}, "notes_on_the_results": {"notes": ["Through its 9 O, Sr shares a face with 1 Cd, edges with 3 Sr, 2 Cd and 2 As, and corners with 2 Sr and 5 As. Through its 6 O, Cd shares a face with 1 Sr, edges with 2 Sr and 1 Cd, and corners with 6 As. Through its 4 O, As1 shares corners with 3 Sr, 4 Cd and 1 As (As–O–As 130°). Through its 4 O, As2 shares edges with 2 Sr, and corners with 2 Sr, 2 Cd and 1 As (As–O–As 130°).", "The Cd₂As₂O₇ in the mixture lies 7 meV per atom below a measured form, which is in space group C2/m (COD 2200093).", "The relaxed crystal is itself among the listed phases, one from the Materials Project, and the Materials Project or the COD lists a sample in its space group.", "No moments survive from a start with parallel spins.", "The band gap is indirect, from a point near k = (0, 0.38, 0.37) to Γ. The least direct gap lies at Γ. Here k is in the reciprocal axes of the conventional cell."]}, "run_times": {"relaxation_and_ground_state": ["The learned potential PET-MAD, first guess at the structure, which DFT may not use (22 atoms): 14 s on 4 vCPUs (AMD EPYC).", "r²SCAN single point, 2 runs (22 atoms): 8 s (36 k-points, spin-polarised) and 28 s (144 k-points) on 16 vCPUs (AMD EPYC).", "r²SCAN relaxation (22 atoms, 36 k-points, 6 steps): 12 s on 16 vCPUs (AMD EPYC).", "r²SCAN single point with band energies, 2 runs (22 atoms, 36 k-points): 9 s (bands at 22 k-points) and 20 s (bands at 145 k-points) on 16 vCPUs (AMD EPYC).", "Together these used 21 vCPU-minutes."]}}